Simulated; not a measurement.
{"formula": "CoMnGaO4", "space_group": "P4_122", "property": "relaxed structure and formation energy", "method": {"name": "r²SCAN+U (U = 2.3 eV on Co and 1.7 eV on Mn)", "program": "dft", "known_error": "On oxides and halides with a U in our tests, it missed measured formation enthalpies by 0.03 eV per atom and volumes by 1% on average. Its competing phases and elements may have used any of our builds. Put on one zero, their energies agreed within 0.13 meV per atom in nine of ten, but about one magnetic run in fifty ended in another state."}, "notes": ["A learned potential took the relaxation's first steps, and DFT finished it. No distortion of lower symmetry was looked for, except any that an order of spins or orbitals brings, so the crystal may be unstable against one.", "The hull is built from a list of measured and predicted phases of these elements, in the same method. Most of those were relaxed by a learned potential and then loosely by DFT, which in a few left the potential's cell as it was.", "The energies of the metals with a U, and of O₂, F₂ and Cl₂, each have a shift that is fitted to measured formation enthalpies.", "A label such as O1 counts that element's sites, in the structure's order.", "Our list of phases has no other structure of this formula, so none was compared.", "Its gap is called direct or indirect in the zone of the magnetic cell, which is twice as large as the crystal's primitive cell and folds its bands.", "In our tests on oxides, the gap in r²SCAN with a U missed measured ones by 0.5 eV on average, and was about as often too wide as too narrow.", "r²SCAN+U can choose the wrong magnetic order, or give one to a crystal that really has none."], "structure": {"cell": {"a": 5.883, "c": 8.322}, "sites": [["Co", "4a", 0, 0.246, 0], ["Mn", "4c", 0.2478, 0.2478, 0.375], ["Ga", "4b", 0.5, 0.2457, 0], ["O", "8d", 0.0275, 0.2441, 0.7683], ["O", "8d", 0.2443, 0.4674, 0.9887]], "relaxed_in": "r²SCAN+U (U = 2.3 eV on Co and 1.7 eV on Mn)", "before_relaxation": {"source": "a calculated one from the Open Quantum Materials Database", "space_group": "P4_122", "cell": {"a": 5.889, "c": 8.299}, "sites": [["Co", "4a", 0, 0.246, 0], ["Mn", "4c", 0.2462, 0.2462, 0.375], ["Ga", "4b", 0.5, 0.2461, 0], ["O", "8d", 0.0275, 0.2433, 0.7683], ["O", "8d", 0.2433, 0.468, 0.9905]]}}, "values": {"formation_energy_eV_per_atom": -1.832, "energy_above_hull_meV_per_atom": 65, "band_gap_eV": 2.2, "gap_is_direct": false, "least_direct_gap_eV": 2.26, "density_g_per_cm3": 5.71, "volume_Å3_per_atom": 10.29, "magnetic_order": "antiferromagnetic", "kind_of_order_is_decided_in_this_method": true, "net_moment_μB_per_formula_unit": 0.0, "dimensions_of_bonding": 3, "is_polar": false, "nearest_neighbours_Å": {"Co–O": 1.93, "Ga–O": 1.98, "Mn–O": 2.01}, "neighbours": {"Co": "6 O (2 at 1.93 and 4 at 1.94 Å) [CoO₆ octahedron, angles 82 to 98°]", "Mn": "4 O (2 at 2.01 and 2 at 2.02 Å) [MnO₄ tetrahedron]", "Ga": "6 O (2 at 1.98, 2 at 1.99 and 2 at 2.00 Å) [GaO₆ octahedron, angles 81 to 99°]", "O1": "2 Co at 1.93 and 1.94 Å, 1 Ga at 1.98 Å and 1 Mn at 2.01 Å", "O2": "1 Co at 1.94 Å, 2 Ga at 1.99 and 2.00 Å and 1 Mn at 2.02 Å"}, "shortest_distances_of_other_pairs_Å": {"Co–Co": 2.92, "Co–Ga": 2.94, "Ga–Ga": 2.97, "Co–Mn": 3.41, "Mn–Ga": 3.42, "Mn–Mn": 3.58}, "lowest_mixture_of_other_formulas": [{"formula": "CoGa2O4", "space_group": "Fd-3m", "share_of_atoms": 0.5, "formation_energy_eV_per_atom": -1.956, "structure_is_from": "the Materials Project"}, {"formula": "CoMn2O4", "space_group": "I4_1/amd", "share_of_atoms": 0.5, "formation_energy_eV_per_atom": -1.839, "structure_is_from": "the Materials Project"}], "energy_above_that_mixture_meV_per_atom": 65}, "notes_on_the_results": {"notes": ["Through its 6 O, Co shares edges with 2 Co and 4 Ga, and corners with 6 Mn. Through its 4 O, Mn shares corners with 6 Co and 6 Ga. Through its 6 O, Ga shares edges with 4 Co and 2 Ga, and corners with 6 Mn.", "The formation energy is relative to Co's fitted energy, Mn's fitted energy, α-Ga and O₂'s fitted energy.", "Occupations of the d shells' natural orbitals, out of 1 for each spin, with U = 2.3 eV on Co and 1.7 eV on Mn: Co, majority 1.00 × 2, 0.99, 0.35, 0.31 and minority 1.00, 0.99 × 2, 0.33, 0.30; Mn, majority 0.99 × 2, 0.98 × 3 and minority 0.08 × 3, 0.03 × 2."]}, "run_times": {"relaxation_and_ground_state": ["The learned potential PET-OMat, first guess at the structure, which DFT may not use (28 atoms): 20 s on 4 vCPUs (Intel Xeon).", "r²SCAN+U single point, 8 runs (28 atoms, spin-polarised): from 35 s (32 k-points, light settings) to 2.2 min (36 k-points, light settings) on 4 vCPUs (Intel Xeon), summing to 9.6 min.", "r²SCAN+U single point, 19 runs (spin-polarised): from 10 s (56 atoms, 16 k-points, light settings) to 3.7 min (56 atoms, 96 k-points) on 16 vCPUs, summing to 21 min.", "r²SCAN+U search for the lowest filling of the orbitals, 2 runs (28 atoms, 8 k-points, spin-polarised, light settings): 13 to 20 min each on 4 vCPUs (Intel Xeon).", "r²SCAN+U relaxation, 3 runs (spin-polarised): from 81 s (28 atoms, 36 k-points, 7 steps) to 1.8 min (56 atoms, 16 k-points, 5 steps) on 16 vCPUs (Intel Xeon), summing to 4.9 min.", "r²SCAN+U single point with band energies, 2 runs (56 atoms, 96 k-points, spin-polarised): 2.2 min (bands at 16 k-points) and 4.5 min (bands at 42 k-points) on 16 vCPUs (Intel Xeon).", "Together these used 11 vCPU-hours."]}}